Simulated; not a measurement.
{"property": "binding energies and charge levels of a defect pair", "host": "crystalline InGaZnO₄, with Ga and Zn ordered in rows", "formula": "InGaZnO4", "space_group": "P2/m", "defect": "Al on a site of Ga next to Al on a site of Ga", "symbol": "Al_Ga–Al_Ga", "method": "The defects' values and the gaps are calculated by DFT, and not measured. The main ones are the hybrid HSE06's, with PBE0's and r²SCAN's beside them where those were obtained. The program is the DFT code, a plane-wave PAW code, at 420 eV, with one mean-value k-point in each supercell. In every functional the cell is held at r²SCAN's lattice, and the host's sites and the distances between them are r²SCAN's. At each charge r²SCAN relaxed many starts in the small cell (sites, bonds made or broken, spins and random moves), and the best of those in the main cell. HSE06 then relaxed the best few at the charges that might be stable, with further starts where a carrier might settle on one atom. PBE0, whose gap is wider, relaxed HSE06's lowest states again. Charged cells have Kumagai and Oba's correction (Phys. Rev. B 89, 195205), by our own code, with the static permittivity. Band edges are the perfect crystal's in the same functional, a hybrid's from a coarse mesh plus r²SCAN's change to a fine one, and they aren't shifted to the measured gap. As a check of the size, r²SCAN's lowest structures were relaxed again in the large cell. There is no spin–orbit coupling, dispersion term or vibrational energy. Each run's spin is collinear and fixed. Open shells with no net spin were tried only on dangling bonds in a covalent crystal, or where some moments had turned over by themselves. Holes on separate anions were mostly tried only with parallel spins, so their net spin is undecided.", "known_error": "Against 60 measured levels of pairs, most of them in Si and none a deep one in an oxide, this method's HSE06 missed by 0.09 eV on average and by at most 0.42, so close levels or spins may be in the wrong order, and 14 of the 60 came out metastable or at or beyond a band's edge. Against 18 measured binding energies HSE06 missed by 0.21 eV on average and by at most 0.74, nearly always binding too strongly. Other functionals' values weren't checked against measurements. Levels in wide-gap oxides and nitrides are probably less sure, since they move with the share of exact exchange. The large cell moved about 95% of r²SCAN's levels and bindings by 0.09 eV or less, though it tends to move a layered host's further. Searching 61 defects again, with three times the random moves, found a lower state in HSE06 for 5 of them, by 0.2 to 0.5 eV, and at 7 of 183 stable charges.", "definitions": "The two parts are nearest neighbours of their kinds of site, and an interstitial lies beside its partner or on an atom beside it. A binding energy is the separate parts' energy less the pair's, so it's positive where they attract. At a fixed charge the parts share it in the cheapest way that their counted states allow, which may leave a hole (h⁺) or an electron (e⁻) to the crystal. At a given Fermi level each has its own stable charge, and electrons come and go at that level. A neutral defect is the lowest of its neutral state and its charged ones with their carriers given to the crystal, at the band's edge or self-trapped. Each charge has the lowest sites, shape and spin that were found for it, so a level may join states on unlike sites. Levels are thermodynamic. Stable charges, structures and unlabelled values are HSE06's. A level at or just beyond an edge is of a localised state, and may lie inside the real gap, above all where HSE06's is too narrow. Another functional's values are for the same charges, from its own valence band, and may lie outside its own gap. They're left out where no such state was obtained in it, or its lowest isn't counted. A state isn't counted if a carrier has over 30% of its weight spread on the far half of the atoms, so shallow, hydrogen-like levels are missing, and such a donor or acceptor shows as charged across the gap. Nor is one in which the host breaks down at an extreme charge, by joining its anions with more holes than the parts bring or by further atoms leaving their sites, though most that have a milder charge's shape do count, as do most pairs with v_O at +2. Such states weren't searched in full. A state's energy is its cell's less the perfect cell's, with its electrons exchanged at the valence band's top and no reservoir for its atoms. Its nearest atoms are in Å from its middle. An atom's moment is the spin in its share of the cell, which can be a neighbour's dangling bond's. A small v is a vacancy.", "notes_with_values_in_HSE06_unless_they_name_another_method": [], "band_gap_eV": {"HSE06": 2.98, "PBE0": 3.68, "r2SCAN": 1.78}, "binding_energies": {"at_fixed_charge": [{"reaction": "Al_Ga(0) + Al_Ga(0) → Al_Ga–Al_Ga(0)", "binding_eV": {"HSE06": -0.01, "PBE0": -0.01, "r2SCAN": 0.0, "r2SCAN_in_the_large_cell": 0.0}}], "by_fermi_level_in_HSE06": [{"fermi_level": "the valence band's top", "reaction": "Al_Ga(0) + Al_Ga(0) → Al_Ga–Al_Ga(0)", "binding_eV": {"HSE06": -0.01}}, {"fermi_level": "mid-gap", "reaction": "Al_Ga(0) + Al_Ga(0) → Al_Ga–Al_Ga(0)", "binding_eV": {"HSE06": -0.01}}, {"fermi_level": "the conduction band's bottom", "reaction": "Al_Ga(0) + Al_Ga(0) → Al_Ga–Al_Ga(0)", "binding_eV": {"HSE06": -0.01}}], "between_neutral_defects_in_HSE06": {"binding_eV": {"HSE06": -0.01}, "with_their_carriers_in_the_crystal": []}, "further_apart_in_r2SCAN": {"charge": 0, "about": "Some pairings beyond nearest neighbours, on the nearest pair's kinds of site, each relaxed once at its spin, with no search. A negative energy means that it's bound more strongly.", "pairings": [{"sites_apart_Å": 4.51, "energy_above_the_nearest_pair_eV": {"r2SCAN": 0.0}}, {"sites_apart_Å": 4.61, "energy_above_the_nearest_pair_eV": {"r2SCAN": 0.0}}]}}, "stable_charges_in_HSE06": [0], "charge_transition_levels": [], "parts_alone": {"Al_Ga": {"stable_charges_in_HSE06": [0], "charge_transition_levels": []}}, "states": [{"method": "HSE06", "charge": 1, "stable_for_fermi_levels_eV": null, "net_spin_μB": 1, "structure": "One Al lies on a 5-fold site of Ga, with 5 O at 1.78 to 2.01 Å. One Al lies on a 5-fold site of Ga, with 5 O at 1.78 to 2.01 Å. Those two atoms are 3.46 Å apart. Its largest moments, in μB, are 0.72 on O.", "energy_eV": {"HSE06": 6485.669}, "of_which_Kumagai_Oba_correction_eV": 0.073}, {"method": "HSE06", "charge": 0, "stable_for_fermi_levels_eV": [0.0, 2.98], "net_spin_μB": 0, "structure": "One Al lies on a 5-fold site of Ga, with 5 O at 1.80 to 2.08 Å. One Al lies on a 5-fold site of Ga, with 5 O at 1.80 to 2.08 Å. Those two atoms are 3.26 Å apart.", "energy_eV": {"HSE06": 6485.644}, "of_which_Kumagai_Oba_correction_eV": 0, "nearest_atoms": ["Al -0.81 1.41 0.00", "Al 0.81 -1.41 0.00", "O 2.37 -0.53 -0.25", "O 0.72 2.32 -0.26", "O -0.72 -0.42 -0.14", "O -2.37 2.37 -0.17", "O 0.86 -3.24 -0.16", "O -0.83 1.42 1.89", "O 0.82 -1.43 1.89", "O 0.82 -1.41 -2.08", "O -0.81 1.42 -2.08"]}], "search": {"charges_tried": [-2, -1, 0, 1], "r2SCAN_relaxations_in_the_small_cell": 107, "r2SCAN_relaxations_in_the_main_cell": 7, "HSE06_relaxations": 6}, "host_crystal": {"lattice": "relaxed in r²SCAN", "primitive_cell_Å": ["6.6339 0.0247 0.0277", "-1.6478 2.8541 0.0000", "1.6985 0.9806 8.6079"], "atoms_Å": ["Ga 1.6543 2.8578 0.0470", "In 1.6927 2.8800 5.5759", "Ga 0.0327 1.9216 2.4968", "O 1.6350 2.8467 2.2002", "O 0.0520 1.9327 0.3436", "O 6.6606 1.9428 4.4664", "O 5.0066 0.9878 6.7130", "Zn 1.6929 0.9774 8.5639", "In 5.0097 2.8923 5.5897", "Zn 3.3403 1.9285 2.5878", "O 5.0529 2.9173 2.3209", "O 3.2680 1.8868 0.2505", "O 3.3670 1.9440 4.5695", "O 1.6662 0.9620 6.5822"], "static_permittivity_in_r2SCAN_xx_yy_zz": [9.2, 9.1, 17.2], "supercells": {"small": {"atoms": 84, "nearest_image_Å": 9.9}, "main": {"atoms": 168, "nearest_image_Å": 13.2, "matrix": [[-2, -3, 1], [0, 3, -1], [-1, -3, -1]], "k_point": [0.147, 0.187, -0.292]}, "large": {"atoms": 336, "nearest_image_Å": 17.3}}}, "run_times": ["search of many r²SCAN relaxations, four at a time, in the small cell, 5 runs (84 atoms): 446 to 1,308 s each on 16 vCPUs (AMD EPYC).", "r²SCAN relaxation, in the main cell, 10 runs: 72 to 281 s each on 8 vCPUs (AMD EPYC).", "HSE06 band edges, in the primitive cell (14 atoms): 20 s on 32 vCPUs (AMD EPYC).", "r²SCAN band edges, in the primitive cell, 2 runs (14 atoms): 8 to 75 s each on 32 vCPUs (AMD EPYC).", "HSE06 relaxation, in the main cell, 7 runs: 7 to 22 s each on one H100.", "r²SCAN relaxation, in the large cell: 64 s on 32 vCPUs (AMD EPYC).", "r²SCAN relaxation, in the large cell: 6 s on one H100.", "PBE0 relaxation, in the main cell, 3 runs: 7 to 15 s each on one H100.", "PBE0 band edges, in the primitive cell (14 atoms): 19 s on 32 vCPUs (AMD EPYC)."]}